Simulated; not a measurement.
{"formula": "AuInGa2", "space_group": "P2_1/m", "property": "electric field gradients and quadrupole couplings", "method": {"name": "r²SCAN", "program": "dft", "known_error": "These runs use's own PAW data, which differ from the ground state's."}, "notes": ["The gradients are for atoms at rest. Vzz is the tensor's principal value of largest size. A coupling is the size of eQVzz/h, for the isotope's tabulated quadrupole moment Q (Stone, IAEA, INDC(NDS)-0833, 2021).", "Spin–orbit coupling is left out, which can move the gradients at and beside Au and In. In our tests it moved some heavy elements' by next to nothing, and Bi's in Bi₂Se₃ by over half."], "caution": "Some of these results are doubtful; see the notes after them.", "structure": {"cell": {"a": 4.099, "b": 8.191, "c": 4.859, "beta": 102.7}, "sites": [["Au", "2e", 0.2757, 0.25, 0.4746], ["In", "2e", 0.9153, 0.25, 0.9024], ["Ga", "4f", 0.3494, 0.5371, 0.731]], "relaxed_in": "r²SCAN", "starting_structure": "a calculated one from the Alexandria database"}, "values": {"sites": {"Au": {"Vzz_1e21_V_per_m2": 14.2, "asymmetry": 0.49, "Vzz_axis": "at 72° to its shortest bond (to Ga)", "isotope": "197Au", "quadrupole_coupling_size_MHz": 188, "highest_NQR_line_MHz": 97.8}, "In": {"Vzz_1e21_V_per_m2": -10.9, "asymmetry": 0.16, "isotope": "115In", "quadrupole_coupling_size_MHz": 203, "highest_NQR_line_MHz": 33.7}, "Ga": {"Vzz_1e21_V_per_m2": 6.02, "asymmetry": 0.39, "isotope": "69Ga", "quadrupole_coupling_size_MHz": 24.9, "highest_NQR_line_MHz": 12.8}}}, "ground_state": {"method": "r²SCAN", "program": "dft", "energy_above_hull_meV_per_atom": 109, "magnetic_order": "none"}, "notes_on_the_results": {"notes": ["By Löwdin's projections in the DFT code, Au's d orbitals hold 9.54 electrons, and dxy + dx²−y² − (dxz + dyz)/2 − dz² is −0.06, with z along the axis of Vzz. These counts move charge from anions to cations, so they compare only between sites with like neighbours, and to about 0.03 electron. A positive imbalance makes Vzz more positive, but uneven p orbitals, which aren't counted, often outweigh it.", "The gradient at Au is less sure than the known error says. Those of linear gold(I) were 11 to 38% too small, and those of square-planar gold(III) up to 1.9 mm/s off, most of all where the measured one is near zero.", "At In and Ga, a coarser mesh of k-points may change the gradient by up to a quarter, or by 0.04 × 10²¹ V/m² where it is small."]}, "run_times": {"this_property": ["r²SCAN single point with electric field gradients (8 atoms, 2,380 k-points): 48 s on 16 vCPUs (Intel Xeon).", "r²SCAN single point with electric field gradients on a coarser k-mesh as a check (8 atoms, 1,144 k-points): 60 s on 4 vCPUs (Intel Xeon).", "r²SCAN single point (8 atoms, 560 k-points): 17 s on 16 vCPUs (AMD EPYC).", "Together these used 21 vCPU-minutes."]}}